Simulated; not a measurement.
{"what": "The least recoil energy that knocks Ta off a surface, as in sputtering and in the ion step of plasma atomic layer etching", "surface": "bare Ta(100)", "kick": "It's given to the Ta atom, along the outward normal.", "series": "Other records change the material, its ending, the modifier, its coverage, the kicked atoms or the angle.", "method": "Born–Oppenheimer molecular dynamics in plane-wave PAW DFT, with r²SCAN in VASP, a cutoff of 400 eV and no dipole correction. It has a shifted 2×2 mesh, Gaussian smearing of 0.2 eV, whose free energy it follows, and the PAW file Ta_pv.", "search": "The kicked atoms are given one common velocity, and the rest start still, at 0 K. Velocity Verlet moves them on VASP's forces, with no thermostat and a time step that keeps each move under about 0.1 Å. As bonds stretch, the electrons are solved again from spin-polarised starts, and a lower state is taken. A trial near the threshold then goes back to about where that state became the lower. The energy that it still gains is added to the outward motion of the kicked atoms and their ligands. A trial ends once the leading atom has turned back, or has come clear, with whatever it carries, by 2.5 Å more than the covalent radii's sum and at least 4 Å, or by 0.8 Å less once it's over the whole slab and pulled by under 0.2 eV/Å. One that does neither in 1.6 ps or 700 steps, or that nears the slab's next image, counts as not leaving. One that is clear counts as leaving if it has energy to spare. That is its kinetic energy along the normal, less the binding that remains and the numerical drift of the total energy, of which a hot molecule, or one with atoms that weren't kicked, is charged only its rise's share. The binding comes from the slab and the fragment calculated apart, each neutral and as it stands. Kicks are tried until one that takes it off and one that doesn't lie within 6%. That assumes that a stronger kick never does less, which can fail where the atom runs into others or can take them with it. Where that seemed likely, a weaker kick was tried too.", "limits": "This is one site and one direction, and counts only the first flight. What leaves is taken to be neutral, and the electrons stay in their lowest state that was found. Their total spin is free to change, which a real flight may be too quick for, and would then cost more. There are no vibrations, which would spread the threshold, and no spin–orbit coupling, which would lower it for a heavy open-shell atom. It isn't the ion energy at which sputtering begins, since an ion passes on only part of its energy, and that has to be turned outwards.", "check_against_measurements": "Three thresholds in r²SCAN were checked against electron-beam damage. A threshold's largest part is the energy to free an atom, which was checked by 24 elements' cohesive energies, without zero-point or spin–orbit terms. In r²SCAN those are a mean of 0.36 eV (6%) off, and the differences between elements 0.51 eV (25%), of which 94% have the right sign. The three thresholds meet the marks that were set beforehand, but those differences miss theirs, of 20%, so a comparison between elemental solids is rough. Ta's own cohesive energy is 7.89 eV, 2.6% under the measured one (Kittel, 2005).", "slab": "Ta₅₆, over 87 Å². The slab was cut from the bulk crystal, with 7 atomic layers. The lowest 2 are held at the bulk's places. Its lattice is r²SCAN+rVV10's, from our DFT code. Its free atoms were relaxed in r²SCAN in VASP, to a largest force of 0.04 eV/Å. The relaxation was local, and in this one cell, so it can miss a reconstruction of the real face.", "threshold_in_r²SCAN": {"eV": 9.37, "between_eV": [9.328, 9.841], "found": "where the spare energy vanishes, by interpolation", "the_Ta_leaves_just_above_it_as": "Ta", "ratio_to_the_frozen_removal_energy": 1.05}, "the_kicked_atoms": {"about": "In r²SCAN, before the kick. Bonds are judged by distance, up to 1.25 times the covalent radii's sum, but none is counted between a compound's cations, and only one for an H on a non-metal. Bader's charges scatter by about 0.1 e between like atoms.", "kicked_mass_Da": 180.9, "depth_of_the_Ta_under_the_highest_atom_Å": 0.0, "bonds_to_the_rest_Å": {"Ta–Ta": [2.75, 2.75, 2.75, 2.75, 3.11, 3.29, 3.29, 3.29, 3.29]}, "Bader_charges_e": {"the_kicked_Ta": -0.14, "mean_of_the_atoms_that_hold_it": {"Ta": -0.04}}}, "frozen_removal_energy": {"about": "The energy to take the kicked atoms far away with every atom frozen, theirs and the slab's, as single points on the r²SCAN structure. The slab and the free atoms are each neutral, and each the lowest that a few starting spins led to. The other methods start from r²SCAN's electronic states, and only rVV10 has long-range dispersion. Nothing relaxes, so it's more than a desorption energy.", "eV": {"r²SCAN": 8.95, "r²SCAN+rVV10": 9.34, "PBEsol": 9.96, "RPBE": 8.28}, "the_methods": "agree that it costs energy", "spread_eV": 1.68, "spread_%_of_r²SCAN's": 18.8, "moments_in_r²SCAN_μB": {"free Ta": 3, "the slab that is left": 0.0}}, "trials_in_r²SCAN": [{"kick_eV": 9.328, "outcome": "Ta comes clear, but would fall back", "after_fs": 546, "steps_calculated": 107, "highest_rise_Å": 4.84, "kinetic_energy_along_the_normal_eV": 0.02, "binding_that_remains_eV": 0.04, "spare_eV": -0.04, "drift_of_the_total_energy_%_of_the_kick": 0.2}, {"kick_eV": 9.841, "outcome": "Ta leaves", "after_fs": 336, "steps_calculated": 73, "highest_rise_Å": 4.85, "drift_of_the_total_energy_%_of_the_kick": 0.2}, {"kick_eV": 12.82, "outcome": "Ta leaves", "after_fs": 179, "steps_calculated": 52, "highest_rise_Å": 4.57, "kinetic_energy_along_the_normal_eV": 3.7, "binding_that_remains_eV": 0.21, "spare_eV": 3.48, "drift_of_the_total_energy_%_of_the_kick": 0.1}], "least_energy_of_a_particle_that_could_give_the_kick": {"about": "By the kinematics of one elastic head-on collision, from the r²SCAN threshold. They hold only for one direct hit from behind the atom, as by an electron that has crossed a thin foil, and aren't thresholds for a plasma's ions.", "an_ion_eV": {"He": 111.0, "Ne": 26.0, "Ar": 15.8, "Kr": 10.8, "Xe": 9.62}, "an_electron_keV": 514.0}, "tests_of_the_method": {"The frozen removal energy in r²SCAN on a shifted 4×4 mesh": {"eV": 8.97, "difference_eV": 0.03, "difference_%": 0.3}}, "structure": {"about": "In Å, with atoms counted from 0.", "cell": [[9.316, 0.0, 0.0], [0.0, 9.316, 0.0], [0.0, 0.0, 23.9]], "symbols": ["Ta", "Ta", "Ta", "Ta", "Ta", "Ta", "Ta", "Ta", "Ta", "Ta", "Ta", "Ta", "Ta", "Ta", "Ta", "Ta", "Ta", "Ta", "Ta", "Ta", "Ta", "Ta", "Ta", "Ta", "Ta", "Ta", "Ta", "Ta", "Ta", "Ta", "Ta", "Ta", "Ta", "Ta", "Ta", "Ta", "Ta", "Ta", "Ta", "Ta", "Ta", "Ta", "Ta", "Ta", "Ta", "Ta", "Ta", "Ta", "Ta", "Ta", "Ta", "Ta", "Ta", "Ta", "Ta", "Ta"], "positions": [[0.0, 2.329, 2.0], [2.329, 4.658, 2.0], [0.0, 6.987, 2.0], [2.329, 0.0, 2.0], [4.658, 2.329, 2.0], [6.987, 4.658, 2.0], [4.658, 6.987, 2.0], [6.987, 0.0, 2.0], [0.0, 0.0, 3.647], [2.329, 2.329, 3.647], [0.0, 4.658, 3.647], [2.329, 6.987, 3.647], [4.658, 0.0, 3.647], [6.987, 2.329, 3.647], [4.658, 4.658, 3.647], [6.987, 6.987, 3.647], [0.0, 6.987, 5.283], [2.329, 0.0, 5.283], [0.0, 2.329, 5.283], [2.329, 4.658, 5.283], [4.658, 6.987, 5.283], [6.987, 0.0, 5.283], [4.658, 2.329, 5.283], [6.987, 4.658, 5.283], [0.0, 4.658, 6.97], [2.329, 6.987, 6.97], [0.0, 0.0, 6.97], [2.329, 2.329, 6.97], [4.658, 4.658, 6.97], [6.987, 6.987, 6.97], [4.658, 0.0, 6.97], [6.987, 2.329, 6.97], [0.0, 2.329, 8.677], [2.329, 4.658, 8.677], [0.0, 6.987, 8.677], [2.329, 0.0, 8.677], [4.658, 2.329, 8.677], [6.987, 4.658, 8.677], [4.658, 6.987, 8.677], [6.987, 0.0, 8.677], [0.0, 0.0, 10.321], [2.329, 2.329, 10.32], [0.0, 4.658, 10.32], [2.329, 6.987, 10.321], [4.658, 0.0, 10.321], [6.987, 2.329, 10.321], [4.658, 4.658, 10.32], [6.987, 6.987, 10.321], [0.0, 6.987, 11.791], [2.329, 0.0, 11.791], [0.0, 2.329, 11.791], [2.329, 4.658, 11.791], [4.658, 6.987, 11.791], [6.987, 0.0, 11.791], [4.658, 2.329, 11.791], [6.987, 4.658, 11.791]], "held_atoms": [0, 1, 2, 3, 4, 5, 6, 7, 8, 9, 10, 11, 12, 13, 14, 15], "kicked_atoms": [48], "direction_of_the_kick": [0, 0, 1], "moves_of_over_0.2_Å_by_the_end_of_the_trial_at_9.841_eV": {"Ta 40": [0.0, 0.02, 0.23], "Ta 42": [0.0, -0.02, 0.23], "Ta 43": [0.02, 0.0, 0.23], "Ta 47": [-0.02, 0.0, 0.23], "Ta 48": [0.0, 0.01, 4.85], "Ta 49": [0.13, 0.13, 0.18], "Ta 51": [0.13, -0.13, 0.19], "Ta 53": [-0.13, 0.13, 0.19], "Ta 54": [0.0, 0.0, 0.31], "Ta 55": [-0.13, -0.13, 0.19]}}, "run_times": ["r²SCAN relaxation in VASP (56 atoms): 1,969 s on 32 vCPUs (AMD EPYC).", "single point in VASP (r²SCAN), 7 runs (55 to 56 atoms): 302 to 3,181 s each on 32 vCPUs (AMD EPYC, Intel Xeon).", "single points of a free atom or molecule in VASP, in several spin states (r²SCAN) (1 atoms): 1,323 s on 16 vCPUs (AMD EPYC).", "a leg of a r²SCAN trajectory in VASP, 16 runs (56 atoms): 2,653 to 11,275 s each on 32 vCPUs (AMD EPYC, Intel Xeon).", "single points in VASP (r²SCAN, r²SCAN+rVV10, PBEsol, RPBE), 2 runs (55 to 56 atoms): 644 to 690 s each on 32 vCPUs (AMD EPYC).", "single points of a free atom or molecule in VASP, in several spin states (r²SCAN, r²SCAN+rVV10, PBEsol, RPBE) (1 atoms): 979 s on 16 vCPUs (AMD EPYC).", "r²SCAN single point in VASP, with Bader's charges by critic2 (56 atoms): 387 s on 32 vCPUs (AMD EPYC)."]}